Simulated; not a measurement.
{"series": "Ions by the loss of X from AsBr2X, in the gas", "what_changes": "the ligand X", "about": "These values are gathered from the members' own records, and the series may have further members that aren't given here. A pair of members is compared in the methods that have both. The methods disagree on it if two put it in opposite orders, each by more than any stated margin, and it's otherwise too close to tell if one is within that margin. Signs are counted likewise. A percentage is null where the mean size is within the margin. Agreement between methods doesn't show that they're right.", "quantities": [{"quantity": "the threshold at 0 K of dissociative attachment, with the electron on what is lost, in eV", "methods_and_checks": ["A threshold is the least energy that an electron has to bring for the parts at rest, with no barrier or resonance calculated, and a negative one means that the step gives out energy. Single points in PySCF, in a triple-zeta basis with diffuse functions (quadruple zeta for CCSD(T)), on ωB97X-D3(BJ) structures, with a shared spin–orbit shift and, unless the value is vertical, zero-point energy. A member may never have been made. Each ion has the lowest form that any start reached. Other isomers weren't searched for, and may lie lower. Thresholds of attachment aren't checked against measurements."], "members": [{"member": "e⁻ + AsHBr2 → AsBr2 + H⁻ (X = H)", "ωB97M-V": 1.97, "PBE0-D3(BJ)": 2.05, "r²SCAN-D4": 1.97, "B2GP-PLYP-D3(BJ)": 2.14, "CCSD(T)": 2.04}, {"member": "e⁻ + AsFBr2 → AsBr2 + F⁻ (X = F)", "ωB97M-V": 1.08, "PBE0-D3(BJ)": 1.07, "r²SCAN-D4": 1.12, "B2GP-PLYP-D3(BJ)": 1.02, "CCSD(T)": 1.1}, {"member": "e⁻ + AsClBr2 → AsBr2 + Cl⁻ (X = Cl)", "ωB97M-V": -0.5, "PBE0-D3(BJ)": -0.42, "r²SCAN-D4": -0.46, "B2GP-PLYP-D3(BJ)": -0.46, "CCSD(T)": -0.47}, {"member": "e⁻ + AsBr3 → AsBr2 + Br⁻ (X = Br)", "ωB97M-V": -0.79, "PBE0-D3(BJ)": -0.69, "r²SCAN-D4": -0.74, "B2GP-PLYP-D3(BJ)": -0.71, "CCSD(T)": -0.78}], "agreement": {"margin": 0.05, "all methods": {"on_each_member's_sign": {"agree": 4, "disagree": 0}, "on_each_pair's_order": {"agree": 6, "disagree": 0}}, "PBE0-D3(BJ) against ωB97M-V": {"on_each_member's_sign": {"agree": 4, "disagree": 0}, "on_each_pair's_order": {"agree": 6, "disagree": 0}, "mean_difference": 0.0625, "mean_absolute_difference_as_percent_of_the_mean_size": 6.2, "mean_absolute_difference_in_changes_between_members_as_percent_of_their_mean_size": 3.3}, "r²SCAN-D4 against ωB97M-V": {"on_each_member's_sign": {"agree": 4, "disagree": 0}, "on_each_pair's_order": {"agree": 6, "disagree": 0}, "mean_difference": 0.0325, "mean_absolute_difference_as_percent_of_the_mean_size": 3.0, "mean_absolute_difference_in_changes_between_members_as_percent_of_their_mean_size": 1.5}, "B2GP-PLYP-D3(BJ) against ωB97M-V": {"on_each_member's_sign": {"agree": 4, "disagree": 0}, "on_each_pair's_order": {"agree": 6, "disagree": 0}, "mean_difference": 0.0575, "mean_absolute_difference_as_percent_of_the_mean_size": 8.1, "mean_absolute_difference_in_changes_between_members_as_percent_of_their_mean_size": 7.4}, "CCSD(T) against ωB97M-V": {"on_each_member's_sign": {"agree": 4, "disagree": 0}, "on_each_pair's_order": {"agree": 6, "disagree": 0}, "mean_difference": 0.0325, "mean_absolute_difference_as_percent_of_the_mean_size": 3.0, "mean_absolute_difference_in_changes_between_members_as_percent_of_their_mean_size": 1.9}}}, {"quantity": "the threshold at 0 K of dissociative ionisation, in eV", "methods_and_checks": ["A threshold is the least energy that an electron has to bring for the parts at rest, with no barrier or resonance calculated, and a negative one means that the step gives out energy. Single points in PySCF, in a triple-zeta basis with diffuse functions (quadruple zeta for CCSD(T)), on ωB97X-D3(BJ) structures, with a shared spin–orbit shift and, unless the value is vertical, zero-point energy. A member may never have been made. Each ion has the lowest form that any start reached. Other isomers weren't searched for, and may lie lower. The check that follows covers only the members that are marked as within it. On 16 measured thresholds of dissociative ionisation (of halomethanes, three hydrides and three carbonyls), ωB97M-V is off by a mean of 0.25 eV (2.1%), which passes the limit of 3% that was set beforehand, as do its trends."], "members": [{"member": "e⁻ + AsHBr2 → AsBr2⁺ + H + 2 e⁻ (X = H)", "ωB97M-V": 11.14, "PBE0-D3(BJ)": 11.05, "r²SCAN-D4": 11.04, "B2GP-PLYP-D3(BJ)": 11.0, "CCSD(T)": 11.14}, {"member": "e⁻ + AsFBr2 → AsBr2⁺ + F + 2 e⁻ (X = F)", "ωB97M-V": 12.83, "PBE0-D3(BJ)": 12.7, "r²SCAN-D4": 12.81, "B2GP-PLYP-D3(BJ)": 12.72, "CCSD(T)": 12.82}, {"member": "e⁻ + AsClBr2 → AsBr2⁺ + Cl + 2 e⁻ (X = Cl)", "ωB97M-V": 11.5, "PBE0-D3(BJ)": 11.51, "r²SCAN-D4": 11.51, "B2GP-PLYP-D3(BJ)": 11.4, "CCSD(T)": 11.43}, {"member": "e⁻ + AsBr3 → AsBr2⁺ + Br + 2 e⁻ (X = Br)", "ωB97M-V": 10.85, "PBE0-D3(BJ)": 10.98, "r²SCAN-D4": 10.98, "B2GP-PLYP-D3(BJ)": 10.87, "CCSD(T)": 10.86}], "agreement": {"margin": 0.05, "all methods": {"on_each_member's_sign": {"agree": 4, "disagree": 0}, "on_each_pair's_order": {"agree": 6, "disagree": 0}}, "PBE0-D3(BJ) against ωB97M-V": {"on_each_member's_sign": {"agree": 4, "disagree": 0}, "on_each_pair's_order": {"agree": 6, "disagree": 0}, "mean_difference": -0.02, "mean_absolute_difference_as_percent_of_the_mean_size": 0.8, "mean_absolute_difference_in_changes_between_members_as_percent_of_their_mean_size": 14.0}, "r²SCAN-D4 against ωB97M-V": {"on_each_member's_sign": {"agree": 4, "disagree": 0}, "on_each_pair's_order": {"agree": 6, "disagree": 0}, "mean_difference": 0.005, "mean_absolute_difference_as_percent_of_the_mean_size": 0.6, "mean_absolute_difference_in_changes_between_members_as_percent_of_their_mean_size": 11.4}, "B2GP-PLYP-D3(BJ) against ωB97M-V": {"on_each_member's_sign": {"agree": 4, "disagree": 0}, "on_each_pair's_order": {"agree": 6, "disagree": 0}, "mean_difference": -0.0825, "mean_absolute_difference_as_percent_of_the_mean_size": 0.8, "mean_absolute_difference_in_changes_between_members_as_percent_of_their_mean_size": 7.8}, "CCSD(T) against ωB97M-V": {"on_each_member's_sign": {"agree": 4, "disagree": 0}, "on_each_pair's_order": {"agree": 6, "disagree": 0}, "mean_difference": -0.0175, "mean_absolute_difference_as_percent_of_the_mean_size": 0.2, "mean_absolute_difference_in_changes_between_members_as_percent_of_their_mean_size": 4.0}}}, {"quantity": "the threshold at 0 K of dissociative attachment, with the electron on what remains, in eV", "methods_and_checks": ["A threshold is the least energy that an electron has to bring for the parts at rest, with no barrier or resonance calculated, and a negative one means that the step gives out energy. Single points in PySCF, in a triple-zeta basis with diffuse functions (quadruple zeta for CCSD(T)), on ωB97X-D3(BJ) structures, with a shared spin–orbit shift and, unless the value is vertical, zero-point energy. A member may never have been made. Each ion has the lowest form that any start reached. Other isomers weren't searched for, and may lie lower. Thresholds of attachment aren't checked against measurements."], "members": [{"member": "e⁻ + AsHBr2 → AsBr2⁻ + H (X = H)", "note": "The methods disagree on the spin of AsBr2⁻: the triplet is lower in PBE0-D3(BJ) and r²SCAN-D4, by up to 0.12 eV. The relaxed AsBr2⁻ is taken as the singlet in every method.", "ωB97M-V": 0.82, "PBE0-D3(BJ)": 0.85, "r²SCAN-D4": 0.91, "B2GP-PLYP-D3(BJ)": 0.81, "CCSD(T)": 0.81}, {"member": "e⁻ + AsFBr2 → AsBr2⁻ + F (X = F)", "note": "The methods disagree on the spin of AsBr2⁻: the triplet is lower in PBE0-D3(BJ) and r²SCAN-D4, by up to 0.12 eV. The relaxed AsBr2⁻ is taken as the singlet in every method.", "ωB97M-V": 2.51, "PBE0-D3(BJ)": 2.5, "r²SCAN-D4": 2.67, "B2GP-PLYP-D3(BJ)": 2.53, "CCSD(T)": 2.5}, {"member": "e⁻ + AsClBr2 → AsBr2⁻ + Cl (X = Cl)", "note": "The methods disagree on the spin of AsBr2⁻: the triplet is lower in PBE0-D3(BJ) and r²SCAN-D4, by up to 0.12 eV. The relaxed AsBr2⁻ is taken as the singlet in every method.", "ωB97M-V": 1.18, "PBE0-D3(BJ)": 1.31, "r²SCAN-D4": 1.37, "B2GP-PLYP-D3(BJ)": 1.21, "CCSD(T)": 1.11}, {"member": "e⁻ + AsBr3 → AsBr2⁻ + Br (X = Br)", "note": "The methods disagree on the spin of AsBr2⁻: the triplet is lower in PBE0-D3(BJ) and r²SCAN-D4, by up to 0.12 eV. The relaxed AsBr2⁻ is taken as the singlet in every method.", "ωB97M-V": 0.53, "PBE0-D3(BJ)": 0.78, "r²SCAN-D4": 0.85, "B2GP-PLYP-D3(BJ)": 0.69, "CCSD(T)": 0.53}], "agreement": {"margin": 0.05, "all methods": {"on_each_member's_sign": {"agree": 4, "disagree": 0}, "on_each_pair's_order": {"agree": 6, "disagree": 0}}, "PBE0-D3(BJ) against ωB97M-V": {"on_each_member's_sign": {"agree": 4, "disagree": 0}, "on_each_pair's_order": {"agree": 6, "disagree": 0}, "mean_difference": 0.1, "mean_absolute_difference_as_percent_of_the_mean_size": 8.3, "mean_absolute_difference_in_changes_between_members_as_percent_of_their_mean_size": 14.0}, "r²SCAN-D4 against ωB97M-V": {"on_each_member's_sign": {"agree": 4, "disagree": 0}, "on_each_pair's_order": {"agree": 6, "disagree": 0}, "mean_difference": 0.19, "mean_absolute_difference_as_percent_of_the_mean_size": 15.1, "mean_absolute_difference_in_changes_between_members_as_percent_of_their_mean_size": 11.4}, "B2GP-PLYP-D3(BJ) against ωB97M-V": {"on_each_member's_sign": {"agree": 4, "disagree": 0}, "on_each_pair's_order": {"agree": 6, "disagree": 0}, "mean_difference": 0.05, "mean_absolute_difference_as_percent_of_the_mean_size": 4.4, "mean_absolute_difference_in_changes_between_members_as_percent_of_their_mean_size": 8.3}, "CCSD(T) against ωB97M-V": {"on_each_member's_sign": {"agree": 4, "disagree": 0}, "on_each_pair's_order": {"agree": 6, "disagree": 0}, "mean_difference": -0.0225, "mean_absolute_difference_as_percent_of_the_mean_size": 1.8, "mean_absolute_difference_in_changes_between_members_as_percent_of_their_mean_size": 3.3}}}]}